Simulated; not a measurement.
{"film": "Ni2Si", "face": "δ-Ni₂Si(100)", "precursor": "NiCl2", "co_reactants": ["Si2Cl6", "H2"], "about": "A calculated cycle of thermal atomic layer deposition (ALD), in growth on one face of the film itself, so it says nothing of nucleation on another material. Its values are calculated, and use a measurement only where they say so. The precursor and the process may never have been tried, and volatility wasn't calculated. * marks an adsorbed species, (g) a gas and (s) a solid. Formulas show which atoms are joined, and no multiple bonds.", "caveat": "In rev-vdW-DF2's tests of this slab with Cl, CO and an adatom, a finer k-mesh than the energies' moved an energy of adsorption by up to 0.007 eV (0.5%), a wider cell (where the site was the same) by 0.009 eV (0.7%), and more held layers by 0.07 eV (5.0%), where the percentages are of those energies' mean size. The film is taken to be this form of the crystal, though it may grow in another, or be amorphous.", "series": ["Thermal ALD on δ-Ni₂Si(100) with Si2Cl6 and then H2, in which the metal's precursor changes", "Thermal ALD on δ-Ni₂Si(100) from NiCl2, in which the co-reactant changes", "Thermal ALD from NiCl2 and Si2Cl6 and then H2, in which the film or its face changes"], "conditions": "NiCl2 at 10 Pa for 2 s, then Si2Cl6 at 100 Pa for 10 s, then H2 at 100 Pa for 10 s, each followed by 5 s in vacuum. Single NiCl2 units are in equilibrium with larger molecules, which are taken to land as such units with no barrier.", "method": {"slab": "The slab was cut from the crystal at rev-vdW-DF2's lattice (a = 5.016, b = 3.715, c = 7.040 Å), and is 6.9 Å thick, with its lowest 44% of atoms held and Ni outermost. In rev-vdW-DF2 it had the lowest surface energy, by only 1 to 3%, of 57 endings of 9 low-index faces that aren't polar, each in its smallest cell, at chemical potentials midway between those of the film's equilibria with its two neighbouring solids.", "dft": "Plane-wave PAW DFT in our DFT code. Each adsorbed fragment and each step was calculated alone on a slab about 11 to 14 Å wide. Learned potentials proposed poses and paths, and rev-vdW-DF2 gave the structures and the adsorbates' harmonic vibrations. r²SCAN+rVV10, optB88-vdW and RPBE are single points on those. optB88-vdW is close kin to rev-vdW-DF2, so their agreement shows little. RPBE has no dispersion, and can leave a molecule unbound on those structures, which acts as a false barrier to its landing, so its kinetics means little for bulky precursors.", "network": "The steps were listed by rule: the loss of each ligand, the scissions of small fragments, chosen transfers of H and of ligands, and the ways to volatile products. A step outside that list may be faster. A metal complex or silane that any of our cycles doses is taken only in the pose in which it lands, even where a step makes it on the face. Some have a form that is lower by 0.2 to about 2 eV, so such a step can be far too slow.", "rates": "Harmonic transition-state theory, on the adsorbates' own modes less a saddle's lowest, with those under 50 cm⁻¹ raised to that, and ideal gases with their full entropy. There's no tunnelling, and equivalent paths count once. Diffusion and a molecule's landing in its adsorbed state are assumed to have no barrier. An atom joins or leaves a solid, with no barrier, as a bare adatom. On a flat face a lone one usually lies well above the solid, so the last ligand may leave more easily at a real step or island. A metal atom can also do so with one of the face's O, as at a kink, and in a further run with one halogen. Either can give etching, which may or may not be real. Where DFT's layers of a compound film's own elements, or of Al or Zn, gather into islands, atoms also pass straight between those and the solids, which can speed etching as well as growth, though a step's values are a lone adatom's. Other atoms first have to leave theirs.", "simulation": "Our own mean-field rate equations, with 15 sites a nm² and nothing fitted to measurements, ran from the clean face for up to 100 cycles. Residues can go on building up for thousands, so even a growth that isn't marked as still changing may later fall, or stop. By-products never return, one with a metal, Si or B but no C or H leaves no faster than its vapour pressure in that functional allows (where it isn't also a reactant, and the calculated solids and 100 Pa of O2 can make it up; RPBE's is often many powers of ten above the others', and can give false etching), and the face keeps its structure. In a cycle, residues stay on top and block the face, and a solid that their chemical potentials favour is only noted. The precursor was also run by itself, on the steps that all its cycles on this face share, and once more with its metal's carbides, nitrides, oxides and phosphides free to grow and one atomic layer of the film within reach. Any carbon of its own can also become graphite, with no barrier, in a third such run, and in no other. In those three its own O, and its N except on a nitride, are crowded as its other fragments are. No other solid has a surface of its own, so the model can miss the growth of an oxide that ends a real window. The cycles ended sooner only where they repeated exactly, or were very slow to integrate. Any others are marked as still changing if their deposit varied by over 5% plus 0.005 atoms a nm² in the last 30, unless they swing. A swing's mean can depend on the time steps. The metal and each calculated compound of the film's two elements can grow, with no barrier to nucleation or to mixing, though a bare metal atom reaches a compound only through its pure solid, and one atomic layer of the earlier film can react in each cycle, or in the whole of a reactant's run by itself. Many windows rest on that depth. Si or B that nothing takes up stays adsorbed, so its dose limits itself by assumption. Bare foreign adatoms that are under 1e-20 a site name no solid, unless the face also holds islands of them, or bare carbon chains.", "crowding": "A fragment's binding weakens as in DFT's layers of it, or of one with the same two or more atoms other than H, and steeply beyond the densest, which a small cell can make too sharp for a large ligand. Any other, and NH3, is raised by the layer's spreading pressure times its van der Waals footprint, and if it's volatile by at most its binding. Any attraction in DFT's layers is left out, unless single atoms gather into islands. A gas with a calculated vapour pressure counts as volatile above 1e-4 Pa, a sharp switch that can itself start or stop the growth. Only this cycle's own layers lend their curves, so another cycle on this face may crowd the same fragment differently. A molecule that may lie on top of the layer takes almost no room, so one that evaporates slowly can pile up past a layer. A metal complex's saddle is raised as its reactants are, and any other by the mean of its two sides. There are no hydrogen bonds between unlike species, so NH3 and H2O are hindered too much. In 5678 of our rev-vdW-DF2 calculations of a fragment or a saddle in a layer of another, made after this rule was chosen, the mean rise was 0.52 eV, and 0.80 eV by this rule, whose mean error was 0.50 eV (77% of the rises' mean size). 40% of those layers were of O, CO, Cl or F, and 75% on pure metals. A full layer can jam, since a step's products need their whole size in it, which can give a false lack of growth. Growth can be very sensitive to those sizes: making one residue 7% smaller cut one cycle's a hundredfold, and giving fragments that differ only in H their own sizes, in place of one, moved some onsets by over 200 K, in several functionals alike. The model also assumes that H crowds only H, that bare metal atoms crowd only each other, that a co-reactant's own O, N, halogen, Si, B, Al or Zn species crowd only each other (but for O beside a halide or oxide precursor), and that all the rest crowd each other. In DFT's layers those groups do crowd each other. The assumption stands in for a real layer's defects and for reactions on top of it, so the groups' amounts can add up to more than a real face holds. One further run has a single group."}, "checks_against_measurements": ["This model missed our pass mark against published processes (70% of each outcome right, and temperatures within 50 K, better than guessing their median and 75% in order). So did an earlier version, whose cases guided its changes. It ran at its own doses, on flat faces, and is fitted to no case, but wasn't built blind to any. Growth counted, self-limited or not, at any temperature that the paper tried, unless one foreign solid stayed favoured. The figures are rev-vdW-DF2's. Its new cases are too few for a pass. Of 6 processes that grew the metal, it grew it in 3, but all of those are just old cases with one more dose. In 6 that grew an oxide or a nitride, it grew no metal, but nothing else either. For 7 precursors, its temperatures of decomposition were a mean 219 K from the published ones (42% of the absolute temperature; +162 K with its sign), or 120 K (23%; +40 K) if their carbon can become graphite, against 85 K for guessing their median. Many of the published ones are only upper bounds, and one is disputed. On the old cases, which are no test of the changes, it grew the metal in 19 of the 24 that did (RPBE in 4, and rev-vdW-DF2 in 2 if every adsorbate crowds every other), and wrongly in 3 of the 11 that didn't. It was off by 78 K (16%; +58 K) in 18 lowest reported temperatures of growth, against 47 K for guessing, and by 267 K (50%; +255 K) in 8 of decomposition, or 126 K (24%; +37 K) with graphite, against 86 K. Temperatures outside 50 to 650 °C count as those ends, and without graphite 9 of the 15 precursors didn't decompose below 650 °C. Most of the processes that grew the metal burn the ligands of Ru, Rh or Ir, and none confirms the model's growth from a chloride, or of a silicide or an aluminide.", "Against the tabulated enthalpies of 26 whole reactions of 12 precursors (halides, carbonyls and RuO₄), for each molecule of precursor, the mean absolute error was 1.57 eV (47% of the mean size) in rev-vdW-DF2, 1.59 (47%) in r²SCAN+rVV10, 1.94 (57%) in optB88-vdW and 1.76 (52%) in RPBE. Every one was too far uphill in every method, so the methods' spread doesn't show this error. VASP repeated three of them in all but RPBE, and was a further 0.05 to 0.36 eV uphill (2% to 13% of the error). In rev-vdW-DF2, 93 differences between them of over 0.3 eV (5.1 on average) were 15% off, and 95% had the right sign. So rev-vdW-DF2 missed our pass mark (0.5 eV and 15%). For 3 that burn two precursors' ligands, the mean absolute error was 5.53 eV (8.9% of the mean size) in rev-vdW-DF2, 4.46 (7.1%) in r²SCAN+rVV10, 5.67 (9.1%) in optB88-vdW and 4.88 (7.8%) in RPBE. So rev-vdW-DF2 missed our pass mark (the same).", "Against 15 barriers of small molecules on Ru, Rh, Ir and NiAl, derived from measurements (three are those of functionals that match molecular beams, one of them RPBE), the mean absolute error was 0.41 eV (46% of the mean size) in rev-vdW-DF2, 0.50 (55%) in r²SCAN+rVV10, 0.35 (39%) in optB88-vdW and 0.16 (18%) in RPBE. On average rev-vdW-DF2 put the 7 from the gas 0.56 eV (77%) too low, the 5 splittings on the surface 0.29 eV (31%) too low and the 3 recombinations 0.28 eV (22%) too high. In rev-vdW-DF2, 29 differences between them of over 0.2 eV (0.87 on average) were 58% off, and 86% had the right sign. So rev-vdW-DF2 missed our pass mark (0.2 eV and 25%, with differences under 50% off and 85% right in sign). RPBE met it. Trends between faces are barely tested. No measured case had a halogen, a precursor or a large ligand, or was on Mo or a silicide.", "Against 9 binding energies of H, O and small molecules on Ru, Rh and Ir, derived from measurements, the mean absolute error was 0.33 eV (29% of the mean size) in rev-vdW-DF2, 0.49 (43%) in r²SCAN+rVV10, 0.33 (29%) in optB88-vdW and 0.29 (25%) in RPBE. In rev-vdW-DF2, all of them were too strong. RPBE's error is mostly that of NH₃ and two alkanes, which it binds too weakly or not at all. In rev-vdW-DF2, 7 differences between them of over 0.2 eV (0.61 on average) were 25% off, and 100% had the right sign. So rev-vdW-DF2 missed our pass mark (0.2 eV and 25%, with differences under 50% off and 85% right in sign). Trends between faces are barely tested. No measured case had a halogen, a precursor or a large ligand, or was on Mo or a compound."], "this_network": {"fragments": 25, "steps": {"with a saddle": 31, "with an estimated top": 2, "dropped, since a fragment of theirs falls apart by itself": 1}, "layers": 7}, "how_steps_are_given": "Each functional's list is the reaction energy and the barrier (electronic, in eV), and log10 of the rate constant per second at 200, 300 and 400 °C. All are for the bare face, and count from reactants that lie apart, so crowding changes them. A rate is the constant times each reactant's coverage, and a landing's is for one site at its dose's pressure. The bonds and the prefactor are rev-vdW-DF2's, and the prefactor goes with the electronic barrier at 300 °C. The lists of fastest steps rank only scissions, chosen transfers and desorption, and not additions or most other reverse steps, which may be faster.", "cycle": {"simulation": "rev-vdW-DF2's at 200 °C", "outcome": "self-limited growth; a dose converts or removes nearly all of the main solid within reach, so the amounts may depend on that assumed depth", "its last cycle's balance for each Ni atom, to two figures, without traces but with side reactions, which an endless supply of gas can make huge": "0.41 [NiCl2]2(g) + 0.18 NiCl2(g) + 1.3 Si2Cl6(g) + 0.55 H2(g) → 0.5 Ni2Si(s) + 2.1 SiCl4(g) + 0.14 Cl2(g) + 1.1 HCl(g)", "route": "One closed route along that cycle's net flows, for one unit of Ni2Si. Others run beside it, so its net reaction needn't be the balance. On balance this route takes up no H2.", "net": {"reaction": "[NiCl2]2(g) + 4 Si2Cl6(g) → Ni2Si(s) + 7 SiCl4(g)", "electronic energy, and free energy at 200, 300 and 400 °C with each gas at 1 bar, in eV": {"rev-vdW-DF2": [-6.71, -7.35, -7.46, -7.55], "r²SCAN+rVV10": [-6.41, -7.06, -7.16, -7.26], "optB88-vdW": [-6.23, -6.88, -6.98, -7.08], "RPBE": [-6.01, -6.66, -6.76, -6.86]}, "agreement": "The functionals agree on the sign at 300 °C, where they differ by up to 0.70 eV, or 10% of its mean size.", "by_other_methods": {"about": "Enthalpy at 298 K, partly from measurement. The gases and the solid's free atoms are in each method, in Gaussians, with rev-vdW-DF2's vibrations. The atoms condense by their elements' measured enthalpies of sublimation (CRC Handbook, 2000), and a compound forms from its elements in rev-vdW-DF2. It has no spin–orbit coupling, whose lowering of a heavy atom would put deposition further downhill. No rate or simulation uses it. Against the tabulated enthalpies of 12 reductions of gaseous halides and oxides by H₂, the mean absolute error was 0.46 eV (20% of the mean size) in ωB97M-V, 0.55 (23%) in ωB97M(2) and 0.35 (15%) in CCSD(T). So ωB97M-V missed our pass mark (0.5 eV and 15%). On the 26 reactions by which the slabs' methods were checked, the mean absolute error was 0.72 eV (21% of the mean size) in ωB97M-V, 0.85 (25%) in ωB97M(2) and 0.32 (9.4%) in CCSD(T). On the 3 that burn ligands, the mean absolute error was 1.68 eV (2.7% of the mean size) in ωB97M-V, 1.68 (2.7%) in ωB97M(2) and 0.32 (2.1%) in CCSD(T) (on the 1 that gave a value). No scored case had Rh or Ir. The double hybrid ωB97M(2) can break down on Ni and Co complexes: it gives 4.0 eV for Ni(CO)4 → Ni + 4 CO, over twice CCSD(T)'s 1.9. No scored case had Co.", "enthalpy_at_25_°C_eV": {"ωB97M-V": -6.65, "ωB97M(2)": -6.22}}}, "doses": [{"dose": "NiCl2", "sum": "[NiCl2]2(g) → 2 NiCl2*", "steps": [{"step": "[NiCl2]2(g) → 2 NiCl2*", "rev-vdW-DF2": [-6.69, 0.0, 3.5, 2.4, 1.1], "r²SCAN+rVV10": [0.0], "optB88-vdW": [-6.52, 0.0, 3.4, 2.2, 0.9], "RPBE": [-4.82, 0.0, 0.0, -1.1, -2.0]}]}, {"dose": "Si2Cl6", "sum": "2 NiCl2* + 4 Si2Cl6(g) → Ni2Si(s) + 7 SiCl4(g)", "steps": [{"step": "Si2Cl6(g) → Si2Cl6*", "times": "4", "rev-vdW-DF2": [-1.1, 0.0, 4.7, 4.7, 4.6], "r²SCAN+rVV10": [-1.34, 0.0, 4.7, 4.7, 4.6], "optB88-vdW": [-1.19, 0.0, 4.7, 4.7, 4.6], "RPBE": [0.27, 0.27, -3.3, -2.6, -2.0]}, {"step": "Si2Cl6* → 2 SiCl3*", "times": "4", "note": "Its top isn't a converged saddle, but is held where a learned potential's was.", "rev-vdW-DF2": [-2.08, 0.31, 9.7, 10.3, 10.7], "r²SCAN+rVV10": [-2.19, 0.42, 8.5, 9.3, 9.8], "optB88-vdW": [-1.97, 0.37, 9.1, 9.8, 10.2], "RPBE": [-1.87, 0.57, 7.0, 8.0, 8.7], "log10_prefactor": 13.0}, {"step": "SiCl3* → SiCl2* + Cl*", "rev-vdW-DF2": [-0.22, 0.22, 10.3, 10.7, 10.9], "r²SCAN+rVV10": [-0.31, 0.11, 11.4, 11.6, 11.7], "optB88-vdW": [-0.08, 0.37, 8.7, 9.3, 9.8], "RPBE": [-0.03, 0.39, 8.4, 9.1, 9.6], "bonds_at_the_saddle": "Si–Cl 2.92 Å", "log10_prefactor": 12.6}, {"step": "SiCl2* → SiCl* + Cl*", "rev-vdW-DF2": [-0.13, 0.1, 11.6, 11.8, 11.9], "r²SCAN+rVV10": [-0.01, 0.17, 10.9, 11.2, 11.4], "optB88-vdW": [-0.16, 0.09, 11.8, 11.9, 12.0], "RPBE": [-0.35, 0.09, 11.7, 11.9, 12.0], "bonds_at_the_saddle": "Si–Cl 2.75 Å", "log10_prefactor": 12.7}, {"step": "SiCl* → Cl* + Si*", "rev-vdW-DF2": [-0.21, 0.32, 8.9, 9.5, 9.9], "r²SCAN+rVV10": [-0.26, 0.32, 9.0, 9.6, 10.0], "optB88-vdW": [-0.17, 0.35, 8.6, 9.2, 9.7], "RPBE": [0.03, 0.52, 6.8, 7.8, 8.4], "bonds_at_the_saddle": "Si–Cl 2.28 Å", "log10_prefactor": 12.3}, {"step": "NiCl2* + SiCl3* → NiCl* + SiCl4*", "times": "7", "note": "In DFT further bonds parted beyond its top.", "rev-vdW-DF2": [0.97, 1.12, 1.0, 3.0, 4.5], "r²SCAN+rVV10": [0.93, 1.39, -1.9, 0.7, 2.5], "optB88-vdW": [0.97, 1.04, 1.9, 3.8, 5.1], "RPBE": [0.9, -2.0, 0.6, 2.4], "bonds_at_the_saddle": "Ni–Cl 3.55 Å, Cl–Si 2.69 Å", "log10_prefactor": 12.9}, {"step": "SiCl4* → SiCl4(g)", "times": "7", "rev-vdW-DF2": [0.95, 0.95, 6.8, 8.4, 9.4], "r²SCAN+rVV10": [1.14, 1.14, 4.7, 6.6, 8.0], "optB88-vdW": [0.99, 0.99, 6.4, 8.0, 9.1], "RPBE": [-0.09, 0.0, 13.0, 13.1, 13.1], "log10_prefactor": 16.7}, {"step": "NiCl* → Ni* + Cl*", "times": "2", "rev-vdW-DF2": [0.12, 0.25, 9.9, 10.3, 10.7], "r²SCAN+rVV10": [0.23, 0.35, 8.9, 9.5, 10.0], "optB88-vdW": [0.05, 0.2, 10.4, 10.8, 11.1], "RPBE": [0.07, 0.21, 10.3, 10.7, 11.0], "bonds_at_the_saddle": "Ni–Cl 3.02 Å", "log10_prefactor": 12.6}, {"step": "NiCl* + Cl* → NiCl2*", "times": "5", "rev-vdW-DF2": [0.18, 0.4, 8.7, 9.4, 9.9], "r²SCAN+rVV10": [0.25, 0.47, 7.9, 8.7, 9.4], "optB88-vdW": [0.13, 0.37, 9.0, 9.7, 10.1], "RPBE": [0.12, 0.34, 9.3, 9.9, 10.3], "bonds_at_the_saddle": "Ni–Cl 2.87 Å", "log10_prefactor": 12.9}, {"step": "Ni* → Ni(s)", "times": "2", "reaction_energy_eV": {"rev-vdW-DF2": -0.06, "r²SCAN+rVV10": -0.2, "optB88-vdW": -0.02, "RPBE": 0.08}}, {"step": "1/2 Ni(s) + Si* → 1/2 NiSi2(s)", "times": "4", "reaction_energy_eV": {"rev-vdW-DF2": -0.05, "r²SCAN+rVV10": -0.16, "optB88-vdW": -0.03, "RPBE": 0.04}}, {"step": "0.62 NiSi2(s) → 0.02 Ni31Si12(s) + Si*", "times": "3.226", "reaction_energy_eV": {"rev-vdW-DF2": -0.24, "r²SCAN+rVV10": -0.12, "optB88-vdW": -0.25, "RPBE": -0.32}}, {"step": "0.1154 Ni31Si12(s) + Si* → 1.192 Ni3Si2(s)", "times": "0.5591", "reaction_energy_eV": {"rev-vdW-DF2": -0.21, "r²SCAN+rVV10": -0.33, "optB88-vdW": -0.15, "RPBE": -0.11}}, {"step": "2 Ni3Si2(s) → 3 Ni2Si(s) + Si*", "times": "1/3", "reaction_energy_eV": {"rev-vdW-DF2": -0.19, "r²SCAN+rVV10": -0.08, "optB88-vdW": -0.22, "RPBE": -0.27}}]}]}, "competing_reactions": {"fastest_steps_of_each_reactant_and_ligand": {"NiCl2*": [{"step": "NiCl2* → NiCl* + Cl*", "rev-vdW-DF2": [-0.18, 0.22, 10.5, 10.9, 11.2], "r²SCAN+rVV10": [-0.25, 0.22, 10.4, 10.8, 11.1], "optB88-vdW": [-0.13, 0.24, 10.2, 10.7, 11.0], "RPBE": [-0.12, 0.22, 10.4, 10.8, 11.1], "bonds_at_the_saddle": "Ni–Cl 2.87 Å", "log10_prefactor": 12.8}, {"step": "NiCl2* + Si* → NiCl* + SiCl*", "note": "Its top is the highest of several saddles.", "rev-vdW-DF2": [0.03, 0.25, 10.1, 10.5, 10.9], "r²SCAN+rVV10": [0.01, 0.23, 10.2, 10.6, 10.9], "optB88-vdW": [0.05, 0.25, 10.0, 10.5, 10.8], "RPBE": [-0.15, 0.32, 9.3, 9.9, 10.3], "bonds_at_the_saddle": "Ni–Cl 2.33 Å, Cl–Si 2.99 Å", "log10_prefactor": 12.7}, {"step": "NiCl2* + H* → NiCl* + HCl*", "rev-vdW-DF2": [0.89, 1.15, 3.5, 5.0], "r²SCAN+rVV10": [0.91, 1.25, 0.3, 2.6, 4.2], "optB88-vdW": [0.91, 1.16, 1.3, 3.4, 4.9], "RPBE": [0.83, 1.02, 2.8, 4.6, 5.9], "bonds_at_the_saddle": "Ni–Cl 4.22 Å, Cl–H 1.47 Å", "log10_prefactor": 13.6}, {"step": "NiCl2* → NiCl2(g)", "rev-vdW-DF2": [3.88, 3.88, -23.6, -16.5, -11.6], "r²SCAN+rVV10": [3.69, 3.69, -21.6, -14.9, -10.2], "optB88-vdW": [3.79, 3.79, -22.5, -15.7, -10.9], "RPBE": [2.74, 2.74, -11.5, -6.5, -3.1], "log10_prefactor": 17.6}], "Si2Cl6*": [{"step": "Si2Cl6* → 2 SiCl3*", "values": "as above"}, {"step": "Si2Cl6* → SiCl2SiCl3* + Cl*", "rev-vdW-DF2": [-1.62, 0.27, 9.5, 10.0, 10.3], "r²SCAN+rVV10": [-1.72, 0.32, 8.9, 9.5, 9.9], "optB88-vdW": [-1.48, 0.31, 9.1, 9.6, 10.0], "RPBE": [-1.23, 0.45, 7.6, 8.4, 9.0], "bonds_at_the_saddle": "Cl–Si 2.10 Å", "log10_prefactor": 12.3}, {"step": "Si2Cl6* → Si2Cl6(g)", "rev-vdW-DF2": [1.1, 1.1, 6.4, 8.3, 9.5], "r²SCAN+rVV10": [1.34, 1.34, 3.8, 6.1, 7.7], "optB88-vdW": [1.19, 1.19, 5.5, 7.5, 8.9], "RPBE": [-0.27, 0.0, 13.0, 13.1, 13.1], "log10_prefactor": 17.9}], "H2*": [{"step": "H2* → 2 H*", "rev-vdW-DF2": [0.04, 0.44, 9.3, 10.0, 10.5], "r²SCAN+rVV10": [0.05, 0.41, 9.6, 10.2, 10.7], "optB88-vdW": [0.09, 0.48, 8.9, 9.6, 10.2], "RPBE": [0.01, 0.48, 8.9, 9.7, 10.2], "bonds_at_the_saddle": "H–H 1.59 Å", "log10_prefactor": 13.9}, {"step": "H2* → H2(g)", "rev-vdW-DF2": [0.58, 0.58, 9.0, 9.9, 10.6], "r²SCAN+rVV10": [0.73, 0.73, 7.4, 8.6, 9.5], "optB88-vdW": [0.52, 0.52, 9.7, 10.5, 11.1], "RPBE": [0.37, 0.37, 11.2, 11.7, 12.1], "log10_prefactor": 15.0}, {"step": "H2* + Cl* → HCl* + H*", "note": "Its top isn't a converged saddle, but is held where a learned potential's was.", "rev-vdW-DF2": [1.11, 1.12, 2.2, 4.1, 5.4], "r²SCAN+rVV10": [1.2, 1.24, 1.0, 3.1, 4.6], "optB88-vdW": [1.12, 1.16, 1.8, 3.8, 5.1], "RPBE": [0.95, 1.06, 2.9, 4.6, 5.9], "log10_prefactor": 14.0}]}, "the_precursor_alone": {"about": "One dose and purge of the precursor on the clean face at 400 °C, in rev-vdW-DF2's simulation.", "gases_given_off_less_taken_up_per_nm2": {"NiCl2(g)": -29, "Cl2(g)": 16, "SiCl4(g)": 5.0, "[NiCl2]2(g)": -0.12}, "left_on_each_nm2": {"Ni*": 3.8, "NiCl2*": 3.4, "Cl*": 0.57, "NiCl*": 0.13}, "doubt": "For its gases to leave at 400 °C, the model's crowding has to weaken their binding: Cl2's by at least 2.0 eV. On a real face they may stay, or react in another way.", "one_of_its_routes": "NiCl2(g) → Ni(s) + Cl2(g)", "steps": [{"step": "NiCl2(g) → NiCl2*", "rev-vdW-DF2": [-3.88, 0.0, 3.4, 3.8, 3.8], "r²SCAN+rVV10": [-3.69, 0.0, 3.2, 3.8, 3.8], "optB88-vdW": [-3.79, 0.0, 3.5, 3.8, 3.8], "RPBE": [-2.74, 0.0, 3.9, 3.8, 3.8]}, {"step": "NiCl2* → NiCl* + Cl*", "values": "as above"}, {"step": "NiCl* → Ni* + Cl*", "values": "as above"}, {"step": "2 Cl* → Cl2(g)", "note": "No minimum was found for Cl2*, whose pieces stand for it.", "rev-vdW-DF2": [4.29, 4.29, -29.4, -21.6, -16.1], "r²SCAN+rVV10": [4.76, 4.76, -34.3, -25.7, -19.6], "optB88-vdW": [4.29, 4.29, -29.3, -21.5, -16.0], "RPBE": [3.57, 3.57, -21.7, -15.2, -10.7], "log10_prefactor": 16.2}, {"step": "Ni* → Ni(s)", "values": "as above"}]}, "by_thermodynamics": {"about": "Each reactant's most favourable overall reaction by itself or with the film, whatever its rate, among the calculated solids and this network's gases, by rev-vdW-DF2's free energy at 300 °C.", "NiCl2": {"reaction": "55/14 Ni2Si(s) + NiCl2(g) → 2/7 Ni31Si12(s) + 1/2 SiCl4(g)", "electronic energy, and free energy at 200, 300 and 400 °C with each gas at 1 bar, in eV": {"rev-vdW-DF2": [-2.46, -1.95, -1.85, -1.75], "r²SCAN+rVV10": [-2.12, -1.62, -1.51, -1.41], "optB88-vdW": [-2.48, -1.97, -1.86, -1.76], "RPBE": [-1.92, -1.41, -1.31, -1.21]}, "agreement": "The functionals agree on the sign at 300 °C, where they differ by up to 0.55 eV, or 34% of its mean size."}, "Si2Cl6": {"reaction": "1/2 Ni2Si(s) + Si2Cl6(g) → NiSi(s) + 3/2 SiCl4(g)", "electronic energy, and free energy at 200, 300 and 400 °C with each gas at 1 bar, in eV": {"rev-vdW-DF2": [-0.29, -0.54, -0.58, -0.63], "r²SCAN+rVV10": [-0.32, -0.58, -0.62, -0.66], "optB88-vdW": [-0.21, -0.47, -0.51, -0.55], "RPBE": [-0.27, -0.53, -0.57, -0.61]}, "agreement": "The functionals agree on the sign at 300 °C, where they differ by up to 0.11 eV, or 19% of its mean size."}, "H2": "none"}, "decomposition_in_the_gas": {"method": "Single points in Gaussian bases in our DFT code, on PBE0-D3(BJ) structures, for the single steps that a search with the learned potential OrbMol-v2 found likeliest. Saddles have transition-state theory's rates, and bonds that break without one a ceiling, from rejoining at every collision. The rates are for 10 Pa of the vapour in 100 Pa of N2, and are forward ones alone, so less is lost where the products rejoin. Surfaces, chains and routes of several steps aren't counted, and can be far faster. Against 5 measured rates of silanes' and aluminium alkyls' eliminations at high pressure, the rates were off by a mean factor of 18.1 in ωB97M-V, 19.8 in PBE0-D3(BJ) and 86.0 in r²SCAN-D4. As free-energy barriers, in ωB97M-V, 8 differences between them of over 0.2 eV (0.68 on average) were 29% off, and 100% had the right sign. So ωB97M-V missed our pass mark (tenfold, with differences under 50% off and 85% right in sign). No transition metal's rate was checked, nor the slowing at low pressure. These rates aren't in the simulation.", "NiCl2": {"fastest_at_400_°C": "NiCl2 → NiCl + Cl", "doubts": ["These are the rates of the route through single NiCl2 alone, and neither the vapour's rate nor a ceiling on it: at 300 °C it's mostly oligomers, which may decompose far faster by themselves."], "log10 of the calculated channels' forward rate per second at 200, 300 and 400 °C": {"ωB97M-V": [-29.8, -21.9, -16.8], "PBE0-D3(BJ)": [-31.4, -23.2, -17.9], "r²SCAN-D4": [-35.1, -26.2, -20.6], "ωB97M(2)": [-28.6, -20.9, -16.0], "CCSD(T)": [-32.5, -24.1, -18.7]}, "notes_on_the_results": {"doubts": ["The splitting of Ni2Cl4 isn't counted as decomposition. In ωB97M-V, under 0.1% of the formula units in 10 Pa are single NiCl2 at 100 °C, and 96.7% at 400 °C. The total lacks their reactions with each other, and the oligomers' own channels."]}}, "Si2Cl6": {"fastest_at_400_°C": "Si2Cl6 → SiCl4 + SiCl2", "log10 of the calculated channels' forward rate per second at 200, 300 and 400 °C": {"ωB97M-V": [-7.2, -3.5, -1.0], "PBE0-D3(BJ)": [-7.7, -3.9, -1.3], "r²SCAN-D4": [-7.7, -4.0, -1.3], "ωB97M(2)": [-8.3, -4.4, -1.7], "CCSD(T)": [-8.8, -4.8, -2.1]}}, "H2": {"fastest_at_400_°C": "H2 → 2 H", "log10 of a ceiling on the calculated channels' forward rate per second at 200, 300 and 400 °C": {"ωB97M-V": [-39.8, -31.6, -25.8], "PBE0-D3(BJ)": [-38.0, -30.1, -24.5], "r²SCAN-D4": [-39.4, -31.3, -25.6], "ωB97M(2)": [-39.8, -31.6, -25.8], "CCSD(T)": [-40.2, -31.9, -26.1]}}}}, "simulated_growth": {"about": "Simulated every 25 °C. Growth is the metal's atoms a nm² in the last cycle, and counts from 0.15. It's unlimited, as in chemical vapour deposition, if it's over 30 or if a dose of the precursor by itself still deposits over a quarter as much after 200 to 1,900 s of it, on the shared steps, which lack any traps or routes that this cycle's add. That deposit may then still be changing, by tenfold or more. What one reactant deposits otherwise is named at about that share, and etching is a net loss of the metal. Such rates assume an endless supply of gas. Self-limited growth needn't be saturated, since the cycle may clear the residues that stop a reactant by itself. A window is where growth is self-limited, the metal's share of the deposit is within 9 at.% of the film's, the precursor doesn't go on depositing with its residues, and no foreign solid is named. One is named only if it's favoured at the end of every dose (in unlimited growth, of the precursor's), among the elements and the incomplete set of compounds, nearly all binary, that were calculated. The face also has to hold over one atom a nm² of each of its foreign elements, even if only in whole ligands, so a solid may be favoured within a window too. Of several, the one that gains most for each of its atoms is named, though another may be more stable. All four functionals put every checked deposition from a halide, a carbonyl or RuO4 too far uphill, by about half of its enthalpy's mean size, so a lack of growth, or etching, may be false even where they agree.", "doubt": "For this halide the functionals may err downhill. rev-vdW-DF2's enthalpy of NiCl2(g) → Ni(s) + Cl2(g) at 25 °C is 0.29 eV, 63% under CCSD(T)'s 0.78 (which uses the metal's measured sublimation), and optB88-vdW's is near it. So their growth, above all by the precursor alone, may be false or begin too cold. Any metal from the precursor by itself grows at this compound face's rates, though it would soon cover the face, so such growth may be false. In rev-vdW-DF2 NiCl2's dose is over 10,000 times its vapour pressure at 50 to 275 °C, so it would probably just condense there. The model doesn't let it, so any growth there may be false. In rev-vdW-DF2 at 125 to 400 °C a dose converts or removes nearly all of the main solid in the one layer within reach, so with a deeper reach it might go on. Whether rev-vdW-DF2 has a window rests on which adsorbates are assumed to crowd each other.", "rev-vdW-DF2": {"°C": [100, 150, 200, 250, 300, 350, 400], "Ni in a cycle": [1.6, 4.9, 11, 16, 33, 38, 42], "Si in a cycle": [0.63, 2.2, 5.4, 8.2, 16, 19, 21], "Ni from the precursor alone": [0, 0.089, 0.76, 3.0, 6.7, 11, 16]}, "r²SCAN+rVV10": {"outcomes": {"50 to 75 °C": "self-limited growth, off the film's composition, with solid NiCl2 favoured", "125 to 650 °C": "self-limited growth; a dose converts or removes nearly all of the main solid within reach, so the amounts may depend on that assumed depth"}, "°C": [100, 150, 200, 250, 300, 350, 400], "Ni in a cycle": [1.2, 3.4, 4.8, 8.6, 21, 24, 27], "Si in a cycle": [0.43, 1.7, 2.3, 4.3, 11, 12, 14], "Ni from the precursor alone": [0, 0, 0.02, 0, 0, 0, 0]}, "optB88-vdW": {"outcomes": {"50 to 100 °C": "self-limited growth, off the film's composition", "125 to 500 °C": "self-limited growth; a dose converts or removes nearly all of the main solid within reach, so the amounts may depend on that assumed depth", "525 to 650 °C": "unlimited growth; a dose converts or removes nearly all of the main solid within reach, so the amounts may depend on that assumed depth"}, "°C": [100, 150, 200, 250, 300, 350, 400], "Ni in a cycle": [0.98, 6.8, 12, 26, 28, 28, 28], "Si in a cycle": [0.032, 3.4, 5.8, 13, 14, 14, 14], "Ni from the precursor alone": [0, 0.03, 0.068, 0.3, 0.74, 2.4]}, "RPBE": {"outcomes": {"50 to 575 °C": "self-limited growth, off the film's composition", "600 to 650 °C": "unlimited growth, off the film's composition"}, "°C": [100, 150, 200, 250, 300, 350, 400], "Ni in a cycle": [0.51, 1.6, 3.2, 3.2, 2.4, 2.2], "Si in a cycle": [0, 0, 0, 0, 0, 0, 0], "Ni from the precursor alone": [0, 0, 0, 0, 0, 0, 0]}, "rev-vdW-DF2, if every adsorbate crowds every other": {"50 to 150 °C": "no growth of Ni2Si, with solid NiCl2 favoured", "175 to 300 °C": "unlimited growth, off the film's composition, with solid NiCl2 favoured", "325 to 650 °C": "unlimited growth, off the film's composition"}, "rev-vdW-DF2, if a metal atom can join or leave the film with one halogen, as at a kink": {"50 to 75 °C": "self-limited growth, off the film's composition", "125 to 275 °C": "self-limited growth; a dose converts or removes nearly all of the main solid within reach, so the amounts may depend on that assumed depth", "300 °C": "unlimited growth, with solid NiCl2 favoured; a dose converts or removes nearly all of the main solid within reach, so the amounts may depend on that assumed depth", "325 to 650 °C": "unlimited growth; a dose converts or removes nearly all of the main solid within reach, so the amounts may depend on that assumed depth"}}, "one_simulated_cycle": {"about": "Cycle 4 of rev-vdW-DF2's simulation at 200 °C, on each nm². Only the largest amounts are given.", "doses": [{"dose": "NiCl2", "gases_given_off_less_taken_up": {"[NiCl2]2(g)": -4.5, "SiCl4(g)": 3.1, "NiCl2(g)": -1.9, "Cl2(g)": 1.5}, "left_after_its_purge": {"NiCl2*": 3.8, "Ni*": 2.9, "Cl*": 0.21}, "change_in_solids": {"Ni2Si(s)": -5.0, "Ni3Si(s)": 4.1, "Ni(s)": 0.68, "Ni31Si12(s)": 0.033}}, {"dose": "Si2Cl6", "gases_given_off_less_taken_up": {"SiCl4(g)": 20, "Si2Cl6(g)": -14}, "left_after_its_purge": {"Cl*": 5.9, "SiCl3*": 2.0, "SiCl2*": 0.58, "NiCl2*": 0.16, "SiCl*": 0.13}, "change_in_solids": {"Ni2Si(s)": 10, "Ni3Si(s)": -4.1, "Ni(s)": -0.68, "Ni31Si12(s)": -0.027}}, {"dose": "H2", "gases_given_off_less_taken_up": {"HCl(g)": 12, "H2(g)": -5.9, "SiCl4(g)": 0.006}, "left_after_its_purge": {"Si*": 2.6, "Cl*": 1.8}, "change_in_solids": {"Ni2Si(s)": 0.12, "Ni3Si2(s)": 0.021}}]}, "simulated_window_up_to_400_°C": {"rev-vdW-DF2": "100 to 275 °C", "r²SCAN+rVV10": "100 to 400 °C", "optB88-vdW": "125 to 400 °C", "RPBE": "none", "agreement": "The functionals disagree on whether there is one.", "rev-vdW-DF2, if every adsorbate crowds every other": "none", "rev-vdW-DF2, if a metal atom can join or leave the film with one halogen, as at a kink": "100 to 275 °C", "caveat": "Within rev-vdW-DF2's window, a long dose of the precursor by itself favours solid NiCl2. So it would condense at this pressure.", "solids_within_a_cycle": "At 200 °C rev-vdW-DF2 favours solid NiCl2 after NiCl2, by 0.21 eV an atom. The model keeps such atoms on top, for another dose to remove, so a real film may be less pure, or that solid.", "self-limited growth, without the window's other conditions": {"rev-vdW-DF2": "50 to 275 °C", "r²SCAN+rVV10": "50 to 400 °C", "optB88-vdW": "50 to 400 °C", "RPBE": "50 to 400 °C"}}}